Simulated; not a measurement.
{"formula": "Cs2PbCl2F2", "space_group": "I4/mmm", "property": "refractive index and optical absorption", "method": {"name": "r²SCAN+rVV10 by independent particles, moved to HSE06's gap, without excitons, local fields, phonons or spin–orbit coupling", "program": "dft", "known_error": "In our tests on 54 crystals with direct gaps over 1.2 eV, it missed the refractive index measured below the gap by 3% on average, while Abbe numbers were about a quarter too high, and absorption near the edge was often only half the measured."}, "notes": ["If p, d or f levels of Pb form a band edge, spin–orbit coupling mixes them, which can shrink the spread between polarisations.", "The onsets share the error of HSE06's gap. In our tests on ten halides of Tl or Pb, HSE06 without spin–orbit coupling missed the measured gap by 0.3 eV on average, either way.", "In our tests on five halides of Tl or Pb, HSE06's gap with the coupling was 0.4 to 1.0 eV narrower than the measured one.", "Coordinates of k are in the reciprocal axes of the conventional cell.", "The remaining notes are on the crystal's structure and ground state.", "Without spin–orbit coupling, the gap in r²SCAN+rVV10 of a halide of Tl or Pb is typically about 10% too narrow.", "With spin–orbit coupling a gap in r²SCAN+rVV10 is usually too narrow, so it needn't be nearer the real one than the gap without."], "caution": "Some of these results are doubtful; see the notes after them.", "values": {"refractive_index_at_long_wavelengths": 1.73, "electronic_permittivity": 3.0, "refractive_index_at_589_nm": 1.77, "refractive_index_at_589_nm_by_polarisation": {"across c": 1.73, "along c": 1.84}, "birefringence_at_long_wavelengths": 0.099, "birefringence_at_589_nm": 0.112, "abbe_number": 30, "onset_of_direct_absorption_at_1_per_μm_eV": 4.37, "onset_above_band_gap_eV": 0.01, "onset_of_direct_absorption_at_10_per_μm_eV": 5.33, "direct_absorption_at_589_nm_per_μm": 0, "efficiency_of_an_ideal_solar_cell_0.5_μm_thick_by_direct_absorption_percent": 0.0}, "structure": {"cell": {"a": 4.868, "c": 17.085}, "sites": [["Cs", "4e", 0, 0, 0.3695], ["Pb", "2a", 0, 0, 0], ["Cl", "4e", 0, 0, 0.1689], ["F", "4c", 0, 0.5, 0]], "relaxed_in": "r²SCAN+rVV10", "starting_structure": "a calculated one, made by putting other elements into a structure from the Materials Project or the Crystallography Open Database and relaxing it with the learned potential PET-OMat"}, "ground_state": {"method": "r²SCAN+rVV10", "program": "dft", "energy_above_hull_meV_per_atom": 29, "magnetic_order": "none"}, "notes_on_the_results": {"notes": ["Every transition is moved up by 0.67 eV, which makes the least direct gap 4.36 eV, as in HSE06. That is also its band gap.", "The transition across r²SCAN+rVV10's least direct gap, at the zone-boundary point k = (0.5, 0.5, 0), is allowed: its Kane energy 2|p|²/m is 1.83 eV, as a mean over polarisations (2.7 across c and 0.00 along c).", "Some polarisation reaches 1 per μm at 4.36 eV, and at 5.29 eV all of them do, a spread of 0.93 eV. By axis, it is first reached at 4.36 eV across c and 5.29 eV along c.", "Up to 11 eV, the mean ε₂, smoothed by 0.1 eV, has peaks of 4.4 at 6.4 eV, 2.4 at 8.1 eV and 2.7 at 10.2 eV.", "Spin–orbit coupling, which is left out, narrows the least direct gap by 0.84 eV, and may move the onsets by as much."]}, "run_times": {"this_property": ["HSE06 single point with band energies (7 atoms, 32 k-points, bands at 1 k-point): 10 s on 16 vCPUs (Intel Xeon).", "r²SCAN+rVV10 single point with independent-particle optics (7 atoms, 100 k-points, 50-point k-mesh for the optics, 67 bands, k·p interpolation between the k-points): 28 s on 4 vCPUs (Intel Xeon).", "r²SCAN+rVV10 single point with independent-particle optics (7 atoms, 100 k-points, 1 k-point for the optics, 18 empty bands): 17 s on 4 vCPUs (Intel Xeon).", "Together these used 5.7 vCPU-minutes."]}}